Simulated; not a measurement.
{"formula": "KLiI2", "space_group": "Cmcm", "property": "band gap", "method": {"name": "HSE06, without phonons or spin–orbit coupling, but for the values that name the coupling", "program": "dft"}, "notes": ["The change that spin–orbit coupling makes to the gap is from HSE06 made self-consistent with it."], "values": {"band_gap_eV": 4.89, "gap_type": "direct", "valence_top_at": "Γ", "conduction_bottom_at": "Γ", "least_direct_gap_eV": 4.89, "band_gap_with_spin_orbit_eV": 4.63, "least_direct_gap_with_spin_orbit_eV": 4.63}, "structure": {"cell": {"a": 4.601, "b": 15.498, "c": 8.183}, "sites": [["K", "4c", 0, 0.3839, 0.25], ["Li", "4c", 0, 0.1184, 0.25], ["I", "4a", 0, 0, 0], ["I", "4c", 0, 0.7135, 0.25]], "relaxed_in": "r²SCAN+rVV10", "starting_structure": "a calculated one, made by putting other elements into a structure from the Materials Project or the Crystallography Open Database and relaxing it with the learned potential PET-OMat"}, "ground_state": {"method": "r²SCAN+rVV10", "program": "dft", "energy_above_hull_meV_per_atom": 13, "band_gap_eV": 4.48, "band_gap_with_spin_orbit_eV": 4.25, "magnetic_order": "none"}, "notes_on_the_results": {"on_the_method": {"known_error": "In our tests on ten ionic halides to which it gave 4 to 6 eV, HSE06 was 1.1 to 2.6 eV narrower than the measured band gap."}}, "run_times": {"this_property": ["HSE06 single point, 2 runs (8 atoms): 8 s (12 k-points) and 13 s (32 k-points) on 16 vCPUs (Intel Xeon).", "HSE06+SOC single point (8 atoms, 12 k-points): 46 s on 16 vCPUs (Intel Xeon).", "Together these used 18 vCPU-minutes."]}}